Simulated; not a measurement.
{"formula": "Ta4Nb4Mo3", "space_group": "C2/m", "property": "plasma frequency and Fermi velocity", "method": {"name": "r²SCAN", "program": "The DFT code and BoltzTraP2 26.3.1", "known_error": "In our tests on 28 metals, its plasma frequencies missed the measured ones by 13% in the median and were mostly too high, most of all in the magnets Fe and FeSn, at 1.7 and 2.6 times the measured."}, "notes": ["BoltzTraP2 interpolated the bands from 12940 irreducible k-points. The sums over the Fermi surface are at 300 K, without spin–orbit coupling. The plasma frequency is Drude's, unscreened. All electrons are taken to have one mean free path λ, which isn't calculated. Correlations that make electrons heavier are left out."], "structure": {"cell": {"a": 28.879, "b": 4.578, "c": 2.88, "beta": 93.5}, "sites": [["Ta", "4i", 0.0903, 0, 0.7413], ["Ta", "4i", 0.2735, 0, 0.1883], ["Nb", "4i", 0.1803, 0, 0.4319], ["Nb", "4i", 0.4549, 0, 0.6555], ["Mo", "2a", 0, 0, 0], ["Mo", "4i", 0.3648, 0, 0.9074]], "relaxed_in": "r²SCAN", "starting_structure": "a calculated one from the Alexandria database"}, "values": {"plasma_frequency_eV": 5.69, "rms_fermi_velocity_1e5_m_per_s": 4.63, "resistivity_times_mean_free_path_1e-16_ohm_m2": 7.92, "lowest_plasma_frequency_eV": 5.42, "highest_plasma_frequency_eV": 6.1, "resistivity_times_mean_free_path_along_best_axis_1e-16_ohm_m2": 7.08, "resistivity_times_mean_free_path_along_worst_axis_1e-16_ohm_m2": 8.5}, "ground_state": {"method": "r²SCAN", "program": "dft", "energy_above_hull_meV_per_atom": 52, "magnetic_order": "none"}, "notes_on_the_results": {"notes": ["The plasma frequency is 6.10 eV at 3° from the normal to the ab plane, 5.52 at 3° from a and 5.42 along b, with a root mean square of 5.69. On their own k-mesh, these sums have 1.00 states per eV and atom at the Fermi level.", "The resistivity times λ is 7.08 × 10⁻¹⁶ Ω m² at 2° from the normal to the ab plane, 8.35 at 2° from a and 8.50 along b, with a harmonic mean of 7.92."]}, "run_times": {"this_property": ["r²SCAN single point with band energies, 27 runs (11 atoms, 240 k-points): from 15 s (bands at 111 k-points) to 50 s (bands at 1,176 k-points) on 16 vCPUs (AMD EPYC), summing to 15 min.", "BoltzTraP2, band interpolation and Boltzmann transport, 4 runs (11 atoms, 13 bands): from 6 s (111 irreducible k-points) to 29 s (2,269 irreducible k-points) on 4 vCPUs (AMD EPYC), summing to 55 s.", "BoltzTraP2, band interpolation and Boltzmann transport, 2 runs (11 atoms, 13 bands): 1.9 min (6,401 irreducible k-points) and 8.8 min (12,940 irreducible k-points) on 32 vCPUs.", "Together these used 9.7 vCPU-hours."]}}